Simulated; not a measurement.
{"formula": "MgTeO3", "space_group": "Pnma", "property": "large polarons", "method": {"name": "r²SCAN, by Fröhlich's model and Feynman's solution of it, from the band masses, the Born charges and the vibrations at Γ", "program": "dft", "known_error": "In our tests on six simple semiconductors and halides, the electrons' coupling lay within 20% of the value that follows from measurements in five (listed by Devreese, arXiv:cond-mat/0004497) and was half of it in CuCl (whose measured phonon we took from memory), and holes, edges of d or f bands and compounds of Pb, Bi or Po weren't tested."}, "notes": ["Spin–orbit coupling is left out. Where an edge is made of the levels of Te, other than s levels, it can change that carrier's mass severalfold, and the other values change with the mass.", "Masses are in electron masses, at the polar phonons' energy from each band edge, and α is the Fröhlich coupling. The model leaves out short-range forces, which can trap a carrier whatever its α.", "Here k is in the reciprocal vectors of the cell that is given.", "The remaining notes are on the crystal's structure and ground state.", "The gap in r²SCAN is typically 20 to 30% too narrow, by our tests."], "caution": "Some of these results are doubtful; see the notes after them.", "values": {"electron_frohlich_coupling": null, "electron_polaron_binding_meV": null, "electron_polaron_mass_m_e": null, "hole_frohlich_coupling": null, "hole_polaron_binding_meV": null, "hole_polaron_mass_m_e": null, "mean_longitudinal_polar_phonon_meV": 64}, "structure": {"cell": {"a": 5.999, "b": 7.641, "c": 5.292}, "sites": [["Mg", "4a", 0, 0, 0], ["Te", "4c", 0.009, 0.25, 0.4871], ["O", "4c", 0.4477, 0.25, 0.6604], ["O", "8d", 0.1814, 0.5672, 0.6413]], "relaxed_in": "r²SCAN", "starting_structure": "a guess, made by putting other elements into another crystal's structure, and relaxing or resizing it with learned potentials"}, "ground_state": {"method": "r²SCAN", "program": "dft", "energy_above_hull_meV_per_atom": 62, "magnetic_order": "none"}, "notes_on_the_results": {"notes": ["ε∞ is 4.32 and ε₀ is 14.6, and 1/ε∞ − 1/ε₀, as a mean over directions, is 0.162. The longitudinal polar modes that screen most lie between 39 and 93 meV.", "Electrons, at a point near k = (0.01, 0.42, 0.31): the conductivity mass is 1.5, and α uses ⟨√m⟩² = 1.6. Summed over the polar modes, α is 3.05, and with a mean phonon of 64 meV the length √(ħ/2mω) is 6.1 Å. The polaron is bound by 205 meV, and its mass is 3.0. None of these numbers for the electrons counts as a value, since in r²SCAN another valley at a point near k = (0.16, 0.5, 0.5), or a flat stretch of the band, lies within 0.05 eV of their edge, and the model leaves that out.", "Holes, at a point near k = (0, 0, 0.17): the conductivity mass is 3.0, and α uses ⟨√m⟩² = 3.3. Summed over the polar modes, α is 4.40, and with a mean phonon of 64 meV the length √(ħ/2mω) is 4.2 Å. The polaron is bound by 301 meV, and its mass is 11. With the band's anisotropy, the coupling is taken to add to the polaron's mass as α = 4.94 would in a round band. By direction and band, the masses run from about 1.9 to 7.2 or more, so one mass stands for them only roughly. So heavy a carrier, with so short a length, may really be a small polaron, which this model doesn't describe. None of these numbers for the holes counts as a value, since in r²SCAN another valley at a point near k = (0, 0.31, 0), or a flat stretch of the band, lies within 0.05 eV of their edge, and the model leaves that out.", "The remaining notes are on the crystal's structure and ground state.", "Only estimates put some other structures of this formula higher, so one may still be lower. They rest partly on a stored DFT result in the DFT code's r²SCAN+rVV10, shifted by a fit to the scale of the DFT code's r²SCAN, and partly on a structure that a learned potential relaxed, and DFT didn't."]}, "run_times": {"this_property": ["r²SCAN DFPT Γ-point phonons, permittivity and Born charges with their ground state (20 atoms, 36 k-points, further k-points of its own for the field's response): 50 s on 16 vCPUs (Intel Xeon).", "r²SCAN single point with band energies, 2 runs (20 atoms, 36 k-points): 24 s (bands at 106 k-points) and 25 s (bands at 393 k-points) on 16 vCPUs (Intel Xeon).", "r²SCAN single point with band energies, 6 runs (20 atoms, 36 k-points): from 14 s (bands at 1 k-point) to 25 s (bands at 7 k-points) on 4 vCPUs (Intel Xeon), summing to 1.9 min.", "Together these used 34 vCPU-minutes."]}}